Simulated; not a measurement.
{"material": "amorphous Si₆₁B₃₉ oxide", "family": "silicate glasses and oxynitrides", "design": {"base": "Si", "second": "B", "second_percent": 39, "third": null, "third_percent": 0, "fourth": null, "fourth_percent": 0, "nitrogen": 0}, "nominal_atomic_percent": {"B": 13.9, "O": 64.35, "Si": 21.75}, "method": "One cell of this glass, which learned potentials quenched from the melt and DFT then relaxed. One cell's values scatter about the glass's. Springs kept the hot anions from pairing. So fast a quench leaves more disorder than a real glass has, and the composition may really crystallise or unmix. VASP then calculated the cells in r²SCAN+rVV10 at one k-point, without spin. A cell counts as relaxed if no force is over 0.15 eV/Å. A learned potential proposes how the ions follow a strain or a field, and directions in which it slides are pinned. That can leave one cell's modulus a fifth too high. The moduli are Voigt's averages, an upper bound. Neighbours are counted within 1.32 times the cation's usual distance to its three nearest anions, and their means are over the cations. The mean bond length averages each kind of bond's median. The formation energy is from the elements' crystals and molecules, whose runs had their own cutoff and k-meshes, with no correction. The electrons' responses are plain r²SCAN's. The spectrum is of independent electrons on a finer mesh, with the empty bands raised by HSE06's shift. Tauc's line is fitted where α is 30,000 to 200,000 per cm, and no gap is given where it ends well below the cells' lowest transitions. The index is at 633 nm, from ε∞ in a finite field, with that spectrum's dispersion.", "check_against_measurements": {"summary": "Against measurements on dense films and bulk glasses of oxides and oxynitrides, this method's mean error, and its root-mean-square error in a change, were: density 1% low and 5% (45 cases); Young's modulus 18% low and 21% (29 cases); index 1% high and 3% (34 cases); dielectric constant κ 3% low and 37% (76 cases); Tauc gap 13% low and 23% (31 cases, and 1 with no value). Over amorphous materials of all sorts, they were 1% high and 2% for 50 bond lengths, and 1% high and 13% for 53 coordination numbers. No formation energy or thermal conductivity was compared.", "properties": {"density": {"bar": "met", "least_change_taken_as_resolved": "12%"}, "Young's modulus": {"bar": "missed, with an error in a change of 21% (23% among films), against a bar of 11% and 64% for predicting no change", "least_change_taken_as_resolved": "26%"}, "refractive index": {"bar": "missed, with an error in a change of 4.1% among films, against a bar of 3.5% and 19% for predicting no change", "least_change_taken_as_resolved": "7%"}, "dielectric constant κ": {"bar": "missed, with an error in a change of 37% (45% among films), against a bar of 15% and 90% for predicting no change", "least_change_taken_as_resolved": "57%"}, "Tauc gap": {"bar": "missed, with an error in a change of 23%, against a bar of 9% and 39% for predicting no change", "least_change_taken_as_resolved": "26%"}, "mean bond length": {"bar": "missed, with an error in a change of 2.7% among films, against a bar of 2% and 22% for predicting no change", "least_change_taken_as_resolved": "4%"}, "mean coordination number": {"bar": "missed, with an error in a change of 13% (15% among films), against a bar of 10% and 69% for predicting no change", "least_change_taken_as_resolved": "17%"}}}, "atoms_in_the_cell": {"B": 14, "O": 65, "Si": 22}, "density_g_per_cm3": 2.063, "youngs_modulus_gpa": 46.366, "mean_coordination": 3.556, "mean_bond_length_angstrom": 1.541, "formation_energy_ev_per_atom": -2.783, "bulk_modulus_gpa": 29.515, "shear_modulus_gpa": 18.723, "failures": [], "structure_from_the_learned_potential": {"cubic_cell_side_angstrom": 11.332, "positions_angstrom": {"B": [[11.267, 9.61, 10.712], [5.707, 5.604, 8.869], [0.542, 2.984, 6.366], [9.519, 7.974, 6.302], [4.288, 10.405, 3.436], [5.255, 3.037, 1.109], [5.766, 0.711, 0.273], [6.041, 7.209, 10.974], [3.158, 10.895, 10.817], [7.456, 3.843, 0.447], [8.497, 2.026, 7.573], [1.396, 8.0, 5.405], [5.251, 6.886, 2.047], [4.853, 0.698, 9.458]], "O": [[0.297, 3.336, 7.592], [3.747, 0.194, 2.923], [5.591, 10.379, 3.762], [9.237, 1.976, 6.402], [9.025, 2.745, 8.584], [10.934, 8.602, 0.274], [5.087, 4.489, 5.673], [9.774, 7.225, 5.259], [2.369, 7.282, 4.766], [3.408, 9.644, 10.287], [6.505, 5.462, 7.761], [5.359, 6.691, 0.705], [10.862, 3.829, 10.042], [8.269, 4.083, 10.705], [7.279, 1.463, 7.699], [3.989, 6.943, 2.598], [3.477, 2.988, 4.295], [4.925, 0.52, 8.117], [7.996, 3.628, 1.682], [2.151, 3.945, 9.258], [0.837, 9.126, 4.885], [7.085, 6.192, 5.32], [4.589, 4.809, 8.981], [10.226, 9.618, 3.259], [5.413, 1.674, 1.157], [0.983, 7.571, 6.634], [8.212, 10.645, 10.9], [4.29, 3.624, 1.853], [2.181, 1.973, 2.117], [9.436, 1.751, 10.956], [0.326, 6.144, 1.295], [2.036, 7.639, 0.028], [2.709, 5.568, 7.25], [3.467, 9.324, 3.583], [6.061, 6.551, 9.778], [3.648, 0.639, 10.146], [6.503, 10.835, 6.163], [1.077, 8.388, 2.401], [6.712, 8.406, 11.066], [10.775, 10.865, 10.808], [2.442, 11.034, 0.646], [3.451, 3.11, 7.087], [5.294, 1.796, 5.844], [8.992, 2.843, 3.917], [0.878, 9.387, 9.754], [2.542, 7.624, 8.769], [6.363, 7.027, 2.85], [7.933, 9.451, 1.877], [5.913, 10.761, 0.741], [9.292, 8.68, 7.266], [1.974, 4.476, 2.608], [0.751, 2.62, 5.218], [10.689, 3.907, 2.15], [0.138, 5.77, 3.909], [9.901, 4.585, 5.706], [6.106, 3.785, 0.323], [0.482, 5.847, 8.568], [5.941, 0.966, 10.248], [1.115, 10.986, 2.903], [8.966, 5.409, 3.403], [7.313, 8.694, 4.768], [9.42, 0.265, 1.718], [7.5, 3.733, 5.994], [4.926, 7.615, 4.967], [8.12, 11.022, 3.999]], "Si": [[6.881, 10.26, 4.709], [10.015, 5.772, 4.6], [8.955, 3.261, 5.471], [9.456, 0.219, 0.094], [6.523, 4.982, 6.221], [2.342, 0.373, 2.133], [0.592, 4.259, 8.917], [2.242, 8.552, 10.041], [8.939, 10.423, 2.732], [1.663, 6.679, 7.79], [4.294, 3.067, 5.68], [9.17, 3.923, 2.721], [3.289, 4.334, 8.147], [6.443, 7.377, 4.449], [3.664, 7.763, 3.964], [7.18, 9.759, 0.464], [2.984, 3.228, 2.762], [0.486, 5.047, 2.481], [0.505, 9.562, 3.355], [9.404, 3.101, 10.09], [0.745, 7.666, 1.001], [6.007, 0.826, 6.94]]}}, "structure_relaxed_by_dft": {"cubic_cell_side_angstrom": 11.335, "positions_angstrom": {"B": [[11.271, 9.616, 10.725], [5.727, 5.596, 8.87], [0.55, 3.011, 6.352], [9.504, 7.979, 6.302], [4.294, 10.407, 3.429], [5.264, 3.044, 1.12], [5.773, 0.715, 0.275], [6.047, 7.197, 10.98], [3.146, 10.906, 10.823], [7.463, 3.852, 0.436], [8.51, 2.017, 7.571], [1.387, 8.001, 5.409], [5.249, 6.868, 2.055], [4.847, 0.7, 9.456]], "O": [[0.314, 3.363, 7.58], [3.747, 0.184, 2.897], [5.597, 10.396, 3.765], [9.252, 1.967, 6.397], [9.039, 2.741, 8.578], [10.938, 8.605, 0.281], [5.098, 4.49, 5.673], [9.775, 7.222, 5.267], [2.363, 7.285, 4.769], [3.412, 9.65, 10.307], [6.529, 5.443, 7.766], [5.37, 6.68, 0.713], [10.868, 3.82, 10.043], [8.268, 4.085, 10.689], [7.284, 1.465, 7.694], [3.986, 6.928, 2.607], [3.473, 2.985, 4.302], [4.922, 0.527, 8.113], [8.011, 3.644, 1.668], [2.157, 3.944, 9.267], [0.825, 9.125, 4.886], [7.097, 6.188, 5.326], [4.597, 4.812, 8.971], [10.224, 9.616, 3.246], [5.43, 1.68, 1.16], [0.975, 7.566, 6.64], [8.213, 10.64, 10.9], [4.296, 3.623, 1.87], [2.177, 1.98, 2.123], [9.42, 1.755, 10.96], [0.327, 6.147, 1.301], [2.036, 7.644, 0.027], [2.703, 5.57, 7.255], [3.483, 9.318, 3.585], [6.081, 6.533, 9.788], [3.638, 0.641, 10.143], [6.498, 10.832, 6.167], [1.082, 8.394, 2.404], [6.695, 8.407, 11.077], [10.778, 10.874, 10.826], [2.414, 11.055, 0.639], [3.452, 3.116, 7.086], [5.304, 1.802, 5.845], [8.996, 2.84, 3.911], [0.882, 9.395, 9.766], [2.547, 7.637, 8.768], [6.363, 7.012, 2.86], [7.933, 9.453, 1.875], [5.915, 10.763, 0.738], [9.262, 8.691, 7.256], [1.978, 4.484, 2.615], [0.731, 2.672, 5.192], [10.699, 3.908, 2.153], [0.136, 5.778, 3.912], [9.902, 4.582, 5.708], [6.109, 3.797, 0.331], [0.488, 5.853, 8.589], [5.931, 0.964, 10.251], [1.112, 10.995, 2.915], [8.97, 5.408, 3.405], [7.311, 8.696, 4.765], [9.407, 0.27, 1.715], [7.509, 3.721, 5.992], [4.928, 7.602, 4.974], [8.126, 11.026, 4.004]], "Si": [[6.884, 10.265, 4.712], [10.017, 5.774, 4.606], [8.964, 3.249, 5.467], [9.45, 0.222, 0.091], [6.537, 4.973, 6.224], [2.331, 0.378, 2.13], [0.597, 4.259, 8.925], [2.248, 8.559, 10.045], [8.936, 10.427, 2.731], [1.662, 6.686, 7.8], [4.299, 3.069, 5.681], [9.175, 3.923, 2.717], [3.292, 4.337, 8.151], [6.448, 7.371, 4.457], [3.663, 7.757, 3.971], [7.177, 9.756, 0.461], [2.983, 3.233, 2.769], [0.49, 5.05, 2.486], [0.499, 9.567, 3.357], [9.406, 3.1, 10.085], [0.745, 7.67, 1.005], [6.011, 0.827, 6.941]]}}, "run_times": ["melt and quench on the learned potential PET-MAD-S 1.6 (with VASP's single points, to correct its pressure), 6 runs (101 atoms): 6,829 to 8,253 s each on 4 vCPUs (AMD EPYC).", "r²SCAN+rVV10 relaxation in VASP, 6 runs (101 atoms): 195 to 372 s each on 16 vCPUs (AMD EPYC, Intel Xeon).", "r²SCAN response to a field in VASP, 4 runs (101 atoms): 624 to 1,955 s each on 16 vCPUs (AMD EPYC, Intel Xeon).", "r²SCAN response to a field in VASP (again, by damped steps, as the Born charges had missed their sum rule), 3 runs (101 atoms): 1,307 to 2,708 s each on 16 vCPUs (AMD EPYC).", "r²SCAN+rVV10 force constants in VASP, 4 runs (101 atoms): 436 to 773 s each on 16 vCPUs (AMD EPYC, Intel Xeon).", "r²SCAN+rVV10 elastic constants in VASP, 6 runs (101 atoms): 691 to 1,193 s each on 16 vCPUs (AMD EPYC).", "HSE06 levels in VASP, 4 runs (101 atoms): 136 to 221 s each on 16 vCPUs (AMD EPYC).", "r²SCAN optical spectrum in VASP, 4 runs (101 atoms): 351 to 750 s each on 16 vCPUs (AMD EPYC, Intel Xeon)."]}